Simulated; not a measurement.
{"formula": "Ba2TmInSe5", "space_group": "Cmc2_1", "property": "relaxed structure and formation energy", "method": {"name": "r²SCAN+rVV10", "program": "our DFT code", "known_error": "On compounds with a large volume per atom in our tests, it missed measured formation enthalpies by 0.06 eV per atom and volumes by 1.7% on average. Its competing phases and elements may have used any of our builds. Put on one zero, their energies agreed within 0.13 meV per atom in nine of ten, but about one magnetic run in fifty ended in another state."}, "notes": ["A learned potential took the relaxation's first steps, and DFT finished it. No distortion of lower symmetry was looked for, except any that an order of spins or orbitals brings, so the crystal may be unstable against one.", "The hull is built from a list of measured and predicted phases of these elements, in the same method. Most of those were relaxed by a learned potential and then loosely by DFT, which in a few left the potential's cell as it was.", "A label such as Ba1 counts that element's sites, in the structure's order.", "The formation energy is relative to bcc Ba, hcp Tm (taken without spin, though weak 5d moments would lower that metal by about 25 meV per atom in r²SCAN with 4f frozen), fcc In and trigonal Se.", "Our list of phases has no other structure of this formula, so none was compared.", "Tm is calculated as trivalent, with its 4f electrons held in the core, so their moment and levels are left out. Its PAW file is pslibrary's, regenerated with an added f projector that was set by agreement with VASP.", "Holding 4f in the core leaves false steps in formation energy from one lanthanide to the next. The energy above the hull mostly cancels these steps. A frozen 4f shell overstates the lanthanides' contraction. In our r²SCAN tests against measured cells, insulators' volumes were typically 2% too large with Pr or Nd and 1 to 2% too small with Dy to Tm, against 0.5% too large with Y, La or Lu. Tm's empty 4f level may really lie below the conduction band, and narrow the gap.", "The gap in r²SCAN+rVV10 is typically 20 to 30% too narrow, by our tests."], "values": {"formation_energy_eV_per_atom": -1.931, "energy_above_hull_meV_per_atom": 0, "band_gap_eV": 1.63, "gap_is_direct": true, "least_direct_gap_eV": 1.63, "density_g_per_cm3": 5.99, "volume_Å3_per_atom": 29.37, "magnetic_order_without_4f_moments": "none", "dimensions_of_bonding": 3, "is_polar": true, "nearest_neighbours_Å": {"In–Se": 2.52, "Tm–Se": 2.71, "Ba–Se": 3.25}, "neighbours": {"Ba1 and Ba2": "8 Se at 3.25 to 3.80 Å", "Tm": "6 Se at 2.71 to 3.02 Å [TmSe₆ octahedron, uneven bonds, angles 83 to 98°]", "In": "4 Se (1 at 2.52, 2 at 2.61 and 1 at 2.70 Å) [InSe₄, with angles of 96, 101, 109 and 122°]", "Se1": "2 In at 2.61 Å (109° apart), 1 Tm at 3.02 Å and 2 Ba at 3.62 and 3.80 Å", "Se2": "2 Tm at 2.80 Å (98° apart) and 3 Ba (1 at 3.27 and 2 at 3.30 Å)", "Se3": "1 In at 2.70 Å, 2 Tm at 2.91 Å and 3 Ba (1 at 3.43 and 2 at 3.54 Å)", "Se4": "1 Tm at 2.71 Å and 4 Ba (2 at 3.25 and 2 at 3.28 Å)", "Se5": "1 In at 2.52 Å and 4 Ba (2 at 3.27 and 2 at 3.32 Å)"}, "shortest_distances_of_other_pairs_Å": {"Tm–In": 3.81}, "lowest_mixture_of_other_formulas": [{"formula": "Ba2In2Se5", "space_group": "Pbca", "share_of_atoms": 0.5, "formation_energy_eV_per_atom": -1.519, "structure_is_from": "the Materials Project"}, {"formula": "BaTm2Se4", "space_group": "Pnma", "share_of_atoms": 0.389, "formation_energy_eV_per_atom": -2.313, "structure_is_from": "the Materials Project"}, {"formula": "BaSe", "space_group": "Fm-3m", "share_of_atoms": 0.111, "formation_energy_eV_per_atom": -2.395, "structure_is_from": "the Materials Project"}], "energy_above_that_mixture_meV_per_atom": -7}, "structure": {"cell": {"a": 4.24, "b": 18.746, "c": 13.303}, "sites": [["Ba", "4a", 0, 0.1178, 0], ["Ba", "4a", 0, 0.1334, 0.3689], ["Tm", "4a", 0, 0.2108, 0.6641], ["In", "4a", 0, 0.4478, 0.2445], ["Se", "4a", 0, 0.0515, 0.6304], ["Se", "4a", 0, 0.2911, 0.0268], ["Se", "4a", 0, 0.3119, 0.3108], ["Se", "4a", 0, 0.3551, 0.6816], ["Se", "4a", 0, 0.495, 0.9158]], "relaxed_in": "r²SCAN+rVV10", "before_relaxation": {"source": "a calculated one from the Open Quantum Materials Database", "space_group": "Cmc2_1", "cell": {"a": 4.285, "b": 18.998, "c": 13.457}, "sites": [["Ba", "4a", 0, 0.1184, 0], ["Ba", "4a", 0, 0.1333, 0.3678], ["Tm", "4a", 0, 0.2108, 0.6631], ["In", "4a", 0, 0.4469, 0.2441], ["Se", "4a", 0, 0.0523, 0.6293], ["Se", "4a", 0, 0.2911, 0.0259], ["Se", "4a", 0, 0.3117, 0.3093], ["Se", "4a", 0, 0.3544, 0.6807], ["Se", "4a", 0, 0.4953, 0.915]]}}, "notes_on_the_results": {"notes": ["Through its 8 Se, Ba1 shares faces with 3 Ba, edges with 3 Ba, 3 Tm and 2 In, and corners with 4 Ba, 3 Tm and 2 In. Through its 8 Se, Ba2 shares faces with 3 Ba and 1 Tm, edges with 3 Ba and 2 Tm, and corners with 4 Ba, 2 Tm and 5 In. Through its 6 Se, Tm shares a face with 1 Ba, edges with 5 Ba, 2 Tm and 2 In, and corners with 5 Ba. Through its 4 Se, In shares edges with 2 Ba and 2 Tm, and corners with 7 Ba and 2 In (In–Se–In 109°).", "No moments survive from a start with parallel spins.", "The band gap is direct, at Γ."]}, "run_times": {"relaxation_and_ground_state": ["The learned potential PET-OMat, first guess at the structure, which DFT may not use (18 atoms): 11 s on 4 vCPUs (AMD EPYC).", "Our DFT code, r²SCAN+rVV10 single point (18 atoms, 20 k-points, spin-polarised): 52 s on 4 vCPUs (AMD EPYC).", "Our DFT code, r²SCAN+rVV10 single point (18 atoms, 80 k-points): 18 s on 16 vCPUs (AMD EPYC).", "Our DFT code, r²SCAN+rVV10 relaxation (18 atoms, 20 k-points, 6 steps): 23 s on 16 vCPUs (AMD EPYC).", "Our DFT code, r²SCAN+rVV10 single point with band energies (18 atoms, 20 k-points, bands at 48 k-points): 28 s on 16 vCPUs (AMD EPYC).", "Our DFT code, r²SCAN+rVV10 single point with band energies (18 atoms, 20 k-points, bands at 4 k-points): 26 s on 4 vCPUs (AMD EPYC).", "Together these used 24 vCPU-minutes."]}}